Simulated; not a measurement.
{"formula": "NiPtSn", "space_group": "P2_1/m", "property": "Mössbauer parameters", "of": {"nucleus": "119Sn"}, "method": {"name": "r²SCAN", "program": "dft", "known_error": "In our tests its isomer shifts missed 27 measured ones by 0.12 mm/s on average, and its splittings were typically a quarter off, and too large for tin(II)."}, "notes": ["The parameters are for atoms at rest. Velocities are for the γ ray of 23.87 keV. The splitting has the sign of eQVzz, for the excited level's tabulated quadrupole moment Q of −132 mb (Stone, IAEA, INDC(NDS)-0833, 2021).", "The hyperfine field rests on the calculated magnetic order, leaves out its orbital and dipolar parts, and isn't given as a value. At Sb in Pd₂MnSb it was 15% too large (Phys. Rev. C 13, OSTI 7362589).", "The isomer shift is against CaSnO₃ or SnO₂, from the density at the nucleus by a straight line that is fitted to the measured shifts of 27 sites. How well it ranks similar crystals hasn't been tested.", "Spin–orbit coupling is left out, which can move the gradients at and beside Pt and Sn. In our tests it moved some heavy elements' by next to nothing, and Bi's in Bi₂Se₃ by over half.", "The gradients are those of the magnetic state, whose order, uneven filling of the orbitals or slight distortion can give a site a gradient or an asymmetry that the structure's symmetry forbids."], "caution": "The crystal's structure or ground state is in some doubt; see the notes after the results.", "values": {"sites": {"Sn": {"isomer_shift_mm_per_s": 1.46, "quadrupole_splitting_mm_per_s": 0.55, "Vzz_1e21_V_per_m2": -6.53, "asymmetry": 0.39, "Vzz_axis": "towards a neighbouring Ni", "contact_hyperfine_field_T": null}}}, "structure": {"cell": {"a": 4.014, "b": 3.818, "c": 6.221, "beta": 100.83}, "sites": [["Ni", "2e", 0.2452, 0.25, 0.4935], ["Pt", "2e", 0.8333, 0.25, 0.8278], ["Sn", "2e", 0.6693, 0.25, 0.2251]], "relaxed_in": "r²SCAN", "starting_structure": "a calculated one from the Alexandria database"}, "ground_state": {"method": "r²SCAN", "program": "dft", "energy_above_hull_meV_per_atom": 108, "magnetic_order": "ferromagnetic", "kind_of_order_is_decided_in_this_method": false}, "notes_on_the_results": {"notes": ["At Sn the calculation gives a contact hyperfine field of +1.6 T, counted as positive along the crystal's net spin moment.", "By Löwdin's projections, Sn's valence shell holds 1.42 s and 2.84 p electrons, of which the p orbital along the axis of Vzz holds 1.01 electrons, and the two across it 0.91 each on average. These counts move charge from anions to cations, so they compare only between sites with like neighbours, and to about 0.03 electron. In our tests an imbalance of under 0.2 electron followed the gradient poorly. In a few test crystals an s electron was worth about +3.6 mm/s of shift, and a p electron −0.4.", "The remaining notes are on the crystal's structure and ground state.", "The magnetic order is undecided, since a rougher run with opposed spins, which are slight within the atomic spheres, ended near or below parallel spins and wasn't followed up. DFT often gives a metal weak moments that the real one lacks, so this one's may not be real."]}, "run_times": {"this_property": ["r²SCAN single point with electric field gradients, 2 runs (6 atoms, spin-polarised): 2.2 min (2,016 k-points) and 3.0 min (4,114 k-points) on 16 vCPUs (AMD EPYC).", "r²SCAN single point (6 atoms, 910 k-points, spin-polarised): 73 s on 16 vCPUs (AMD EPYC).", "Together these used 1.7 vCPU-hours."]}}